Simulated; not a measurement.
{"formula": "CuAg4Ga2", "space_group": "Cmmm", "property": "optical response and colour of a metal", "method": {"name": "r²SCAN", "program": "dft", "known_error": "In our tests on 21 metals, its reflectance near 633 nm missed the measured one by 4 percentage points in the median, but by 19 to 28 in copper, TiN and AuAl₂, and in an earlier test by 38 in VN."}, "notes": ["The spectrum is that of independent particles, without local fields or spin–orbit coupling. The free electrons' damping isn't calculated, but taken as 0.1 eV. The transitions between bands are smeared by 0.1 eV, and their lifetimes, which would smooth peaks and dips, are left out.", "A reflectance is a flat surface's at normal incidence, and the colour is that of its mirror reflection in daylight. They and ε are means over polarisations. The film is free-standing and has that mean ε, and the sunlight is AM1.5G. The sphere is far smaller than the wavelength, and a value for a range is a mean over photon energy.", "r²SCAN puts the filled d bands of Ag too high, so any transitions from them begin too low, in a true metal by some tenths of an eV.", "The lowest plasmon is taken as the first energy at which ε₁ rises through zero with an ε₂ under 2, or under 5 if that zero is sharp. The strongest peak of energy loss can lie far higher. Over 8 eV ε₁ often grazes zero, so the plasmon can be many eV wide, and another zero could have counted. Its energy hasn't been tested against measurement."], "structure": {"cell": {"a": 7.349, "b": 7.689, "c": 4.177}, "sites": [["Cu", "2a", 0, 0, 0], ["Ag", "4e", 0.25, 0.25, 0], ["Ag", "4h", 0.3113, 0, 0.5], ["Ga", "4j", 0, 0.1942, 0.5]], "relaxed_in": "r²SCAN", "starting_structure": "a calculated one from the Alexandria database"}, "values": {"unscreened_plasma_energy_of_free_electrons_eV": 6.57, "least_unscreened_plasma_energy_over_polarisations_eV": 4.6, "polarisation_of_plasmon_and_onset": "along c", "lowest_plasmon_eV": 10.05, "interband_onset_eV": null, "reflectance_percent": {"450 nm": 69, "550 nm": 72, "633 nm": 72, "650 nm": 72}, "permittivity_at_633_nm": {"ε1": -14, "ε2": 21}, "interband_ε2": {"0.5 eV": 46, "0.75 eV": 41, "1 eV": 33, "1.25 eV": 31, "1.5 eV": 26, "2 eV": 19, "3 eV": 7.3, "5 eV": 4.2}, "plasmonic_quality_−ε1/ε2_at_633_nm": 0.68, "colour_CIELAB": {"L*": 88, "a*": -1, "b*": 2, "C*": 2}, "sunlight_absorbed_by_an_opaque_piece_percent": 27, "daylight_through_a_10_nm_film_percent": 23, "width_of_hyperbolic_range_eV": 0.0, "absorption_of_a_small_sphere_in_water_um2_per_um3": {"400 to 700 nm": 18, "700 to 1350 nm": 3.0}, "mean_interband_ε2_from_800_to_2500_nm": 35}, "ground_state": {"method": "r²SCAN", "program": "dft", "energy_above_hull_meV_per_atom": 89, "magnetic_order": "none"}, "notes_on_the_results": {"notes": ["The free electrons' plasma energy is 6.57 eV (4.6 along a, 7.0 along b and 7.7 along c). The plasmon is given for light polarised along c, where the crystal conducts best. With the transitions between bands, the lowest plasmon lies at 10.05 eV, where that polarisation's ε₁ rises through zero and ε₂, with the free electrons' part, is 1.7.", "Up to 8 eV, the mean ε₂ of the transitions between bands has a local peak of 48 at 0.6 eV. For light polarised along c, the ε₂ of the transitions between bands is already over 1 at 0.3 eV, the lowest energy that is looked at, so no onset is given. A clear window, in which it stays under 1 just above the plasmon, is looked for only where the plasmon lies under 5 eV.", "At 633 nm, by axis, ε is −7.3 + 32i along a, −21 + 18i along b and −13 + 12i along c. Depending on the polarisation, it reflects 65% along a, 78% along b and 73% along c, a contrast of 13 points.", "The absorption of a small sphere of it in water has no strong, clear peak between 0.5 and 5 eV, but rises to 109 μm² per μm³ by 5 eV. The sphere's plasmon needs ε₁ near −3.5 and a small ε₂.", "From 0.76 eV to 1.59 eV, ε₁ is negative for one polarisation and positive for another. But to count as hyperbolic it has to be larger in size than ε₂ in both, and no such range is 0.05 eV wide. Within that stretch it comes nearest at 1.16 eV, where ε is 7.5 + 37i along a, −38 + 44i along b and −38 + 23i along c."]}, "run_times": {"this_property": ["r²SCAN single point with independent-particle optics (7 atoms, 512 k-points, 99 bands, k·p interpolation between the k-points): 63 s on 4 vCPUs (AMD EPYC)."]}}